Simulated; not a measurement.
{"formula": "KNpF4", "space_group": "Cmmm", "property": "effective masses", "method": {"name": "r²SCAN without spin–orbit coupling or phonons, as the bare bands' conductivity masses, averaged over each edge's carriers at 300 K", "program": "The DFT code and BoltzTraP2 26.3.1"}, "notes": ["A carrier's mass is the harmonic mean over directions.", "The distance to the next band is the least at one k-point, among the states within 0.1 eV of the edge.", "The moments are held in their order, which a real crystal may have lost at 300 K. Another order, even of nearly the same energy, can halve or double a heavy mass.", "Values are capped at 50 mₑ. A heavier mass is only rough, and the interpolation's noise can make it far too light.", "In reality an actinide's 5f bands are much changed by spin–orbit coupling and by correlation, which are left out, so the figures for any edge that is made of them are only a rough guide.", "The remaining notes are on the crystal's structure and ground state.", "A partly filled 5f shell has several states in r²SCAN, and a calculation can end in one that is up to 0.1 eV per atom above the lowest, with another gap and another ranking of the magnetic orders.", "The ground state's moments on neptunium are the spins alone, without the orbital moments that spin–orbit coupling brings. The real moments on neptunium, and their order, may be quite different, or they may vanish.", "r²SCAN puts the filled 5f levels of neptunium too high and the empty ones too low, so the real gap may be much wider than r²SCAN's, as it was by 1.5 to 2 eV in our tests of three dioxides.", "With spin–orbit coupling a gap in r²SCAN is usually too narrow, so it needn't be nearer the real one than the gap without.", "r²SCAN can choose the wrong magnetic order, or give one to a crystal that really has none."], "caution": "Some of these results are doubtful; see the notes after them.", "structure": {"cell": {"a": 5.676, "b": 5.754, "c": 6.16}, "sites": [["K", "2a", 0, 0, 0], ["Np", "2c", 0.5, 0, 0.5], ["F", "8m", 0.25, 0.25, 0.2852]], "relaxed_in": "r²SCAN", "starting_structure": "a calculated one from the Alexandria database"}, "values": {"electron_mass_mₑ": 13, "electron_masses_by_direction_mₑ": {"along a": 10, "along c": 11, "along b": 24}, "electron_density_of_states_mass_mₑ": 11, "effective_density_of_conduction_states_at_300_K_per_cm3": 8.5e+20, "distance_to_the_next_conduction_band_of_its_spin_eV": 0.01, "hole_mass_mₑ": "over 50", "hole_masses_by_direction_mₑ": {"along b": 33, "along a": "over 50", "along c": "over 50"}, "hole_density_of_states_mass_mₑ": 50, "effective_density_of_valence_states_at_300_K_per_cm3": 8.8e+21, "distance_to_the_next_valence_band_of_its_spin_eV": 0.0}, "ground_state": {"method": "r²SCAN", "program": "dft", "energy_above_hull_meV_per_atom": 0, "magnetic_order": "antiferromagnetic"}, "notes_on_the_results": {"notes": ["Holes: 33.4 mₑ along b, 300 along a and 2300 along c, with a harmonic mean of 89. Their density-of-states mass, with all bands and valleys, is 49.7 mₑ. At the edge's own wavevector, the next band of its spin lies 0.03 eV lower. Among the states within 0.1 eV of the edge, that vertical distance falls to zero.", "The gap of these bands, 1.68 eV, is well under HSE06's, 3.52, so their edges may be other states than the real ones, or have other shapes.", "The magnetic cell is twice as large as the crystal's primitive cell. That folds the bands, so the next band can be the same one, brought from another wavevector."], "on_the_method": {"known_error": "We have no test on magnets or on bands as narrow as its electrons' and holes', whose masses depend strongly on the functional, and whose real carriers often hop as small polarons."}}, "run_times": {"this_property": ["r²SCAN single point with band energies, 4 runs (12 atoms, 200 k-points, spin-polarised): from 13 s (bands at 54 k-points) to 55 s (bands at 320 k-points) on 16 vCPUs, summing to 2.5 min.", "BoltzTraP2, band interpolation and Boltzmann transport (12 atoms, 12 bands, 219 irreducible k-points): 7 s on 4 vCPUs (Intel Xeon).", "Together these used 40 vCPU-minutes."]}}